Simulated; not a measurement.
{"formula": "Pr3Ni6Ga2", "space_group": "Im-3m", "property": "electric field gradients and quadrupole couplings", "method": {"name": "r²SCAN", "program": "our DFT code", "known_error": "In our tests on 74 crystals, none a known magnet or with a U, 83 quadrupole couplings lay typically 10% from the measured ones, but small ones can be far off, and in four salts with nearly degenerate d orbitals Fe's Mössbauer splittings were mostly 1.6 to 3 times too large."}, "notes": ["The gradients are for atoms at rest. Vzz is the tensor's principal value of largest size. A coupling is the size of eQVzz/h, for the isotope's tabulated quadrupole moment Q (Stone, IAEA, INDC(NDS)-0833, 2021).", "The gradient at Ni is less sure than the known error says. In our repeats of gradients over 0.3 × 10²¹ V/m² that passed our other checks, our DFT code's and VASP's sizes differed by over a quarter at 17 of 48 sites of Ni and 12 of 44 of Ir, against 4% of all others.", "The gradients are those of the magnetic state, whose order, uneven filling of the orbitals or slight distortion can give a site a gradient or an asymmetry that the structure's symmetry forbids. Where it makes a site's atoms differ, the largest is given. An NQR line leaves out the hyperfine field of that order, which would split it.", "In our tests on five metals of lanthanides with 4f in the core, each relaxed in both codes, our DFT code's and VASP's gradients at atoms other than the lanthanide and Pt differed by up to a quarter, and small ones and their asymmetries by more.", "Any hyperfine field from the 4f moments of Pr is left out.", "The remaining notes are on the crystal's structure and ground state.", "Pr is calculated as trivalent, with its 4f electrons held in the core, so their moment and levels are left out. Its PAW file is pslibrary's, regenerated with an added f projector that was set by agreement with VASP."], "caution": "Some of these results are doubtful; see the notes after them.", "structure": {"cell": {"a": 9.048}, "sites": [["Pr", "12e", 0.2915, 0, 0], ["Ni", "24h", 0, 0.334, 0.334], ["Ga", "8c", 0.25, 0.25, 0.25]], "relaxed_in": "r²SCAN", "starting_structure": "a calculated one from the Materials Project"}, "values": {"sites": {"Pr": {"Vzz_1e21_V_per_m2": null}, "Ni": {"Vzz_1e21_V_per_m2": -2.29, "asymmetry": 0.07, "isotope": "61Ni", "quadrupole_coupling_size_MHz": 8.96, "highest_NQR_line_MHz": 4.49}, "Ga": {"Vzz_1e21_V_per_m2": 3.29, "asymmetry": 0.0, "Vzz_axis": "along ⟨111⟩", "isotope": "69Ga", "quadrupole_coupling_size_MHz": 13.6, "highest_NQR_line_MHz": 6.81}}}, "ground_state": {"method": "r²SCAN", "program": "our DFT code", "energy_above_hull_meV_per_atom": 26, "magnetic_order_without_4f_moments": "ferromagnetic", "kind_of_order_is_decided_in_this_method": false}, "notes_on_the_results": {"notes": ["In 10²¹ V/m², Vzz comes out as +15.7 (asymmetry 0.00) at Pr. That isn't given as a value, since the 4f electrons are frozen as a round shell, which leaves out their own gradient.", "Among the atoms of Ga, Vzz lies along 4 different directions.", "By Löwdin's projections, Ga's p orbital along the axis of Vzz holds 0.85 electrons, and the two across it 0.88 each on average. These counts move charge from anions to cations, so they compare only between sites with like neighbours, and to about 0.03 electron. In our tests an imbalance of under 0.2 electron followed the gradient poorly.", "At Ni, a coarser mesh of k-points may change the gradient by up to a quarter, or by 0.04 × 10²¹ V/m² where it is small.", "The remaining notes are on the crystal's structure and ground state.", "DFT often gives a metal weak moments, outside its 4f shells, that the real one lacks, so this one's may not be real. In the real crystal, ordered 4f spins can induce such weak moments, and set their order."]}, "run_times": {"this_property": ["Our DFT code, r²SCAN single point with electric field gradients, 2 runs (22 atoms, spin-polarised): 53 s (7×7×7 k-mesh) and 79 s (8×8×8 k-mesh) on 16 vCPUs (AMD EPYC).", "Our DFT code, r²SCAN single point (22 atoms, 7×7×7 k-mesh, spin-polarised): 76 s on 16 vCPUs (AMD EPYC).", "Together these used 55 vCPU-minutes."]}}